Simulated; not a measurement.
{"formula": "Na2Al2Si3O10·2H2O", "space_group": "Fdd2", "property": "electronic permittivity and Born charges", "method": {"name": "HSE06 perturbation theory, with the ions held, on the structure from r²SCAN", "program": "dft", "known_error": "In our tests of HSE06 on 19 crystals without moments, the electronic permittivity was typically 2% from the measured one, and at worst 35% too low, but no tested crystal was molecular or hydrogen-bonded."}, "notes": ["The indices and the reflectance, at normal incidence, hold well below the gap and above the vibrations, and the polarisability is by Clausius and Mossotti's relation. A single permittivity is a mean over directions, and the single index and the reflectance follow from the mean electronic permittivity. The principal indices are listed lowest first, and the birefringence is their spread.", "Tensors have x along a and y in the plane of a and b, and a Born tensor is that of the atom at its site's listed position, with a row for each direction of the field. An element's sites are numbered in the structure's order.", "The structure's stability wasn't tested in HSE06.", "The remaining notes are on the crystal's structure and ground state.", "The gap in r²SCAN is typically 20 to 30% too narrow, by our tests."], "caution": "The crystal's structure or ground state is in some doubt; see the notes after the results.", "values": {"electronic_permittivity": 2.16, "refractive_index": 1.47, "principal_refractive_indices": [1.465, 1.468, 1.476], "birefringence": 0.012, "reflectance_below_the_gap": 0.036, "electronic_polarisability_Å3_per_formula_unit": 18.6, "electronic_permittivity_tensor": [[2.15, 0, 0], [0, 2.16, 0], [0, 0, 2.18]], "born_charges_e": [{"site": "Na", "mean": 1.08, "tensor": [[1.13, 0.11, 0.09], [0.12, 1.13, 0.05], [0.06, 0.03, 0.99]]}, {"site": "Al", "mean": 2.62, "tensor": [[2.5, -0.41, -0.09], [-0.15, 2.67, 0.02], [-0.04, 0.02, 2.7]]}, {"site": "H1", "mean": 0.56, "tensor": [[0.32, -0.25, -0.07], [-0.22, 0.76, 0.31], [-0.06, 0.29, 0.6]]}, {"site": "H2", "mean": 0.46, "tensor": [[0.52, -0.17, -0.15], [-0.17, 0.31, 0.04], [-0.15, 0.05, 0.57]]}, {"site": "Si1", "mean": 3.09, "tensor": [[2.89, -0.08, 0], [0.18, 2.9, 0], [0, 0, 3.49]]}, {"site": "Si2", "mean": 3.02, "tensor": [[3.08, 0.17, -0.08], [0.42, 2.88, 0.07], [-0.03, 0.03, 3.11]]}, {"site": "O1", "mean": -1.7, "tensor": [[-1.13, 0.38, -0.17], [0.29, -1.83, 0.31], [-0.19, 0.46, -2.15]]}, {"site": "O2", "mean": -1.64, "tensor": [[-1.91, 0.3, -0.47], [0.2, -1.54, 0.15], [-0.52, 0.2, -1.46]]}, {"site": "O3", "mean": -0.96, "tensor": [[-0.83, 0.21, 0.05], [0.18, -0.96, -0.12], [0.04, -0.12, -1.08]]}, {"site": "O4", "mean": -1.71, "tensor": [[-1.71, -0.31, 0.57], [-0.39, -1.09, 0.27], [0.66, 0.27, -2.33]]}, {"site": "O5", "mean": -1.65, "tensor": [[-1.99, 0.57, 0.09], [0.59, -1.77, -0.06], [0.07, -0.05, -1.2]]}, {"site": "O6", "mean": -1.64, "tensor": [[-1.42, -0.14, -0.08], [-0.24, -2.01, -0.55], [-0.14, -0.59, -1.5]]}]}, "measured": ["Measured: refractive index 1.49 (natrolite, at 589 nm, single value).", "Measured: refractive index 1.49 (natrolite, at 589 nm).", "Measured: refractive index 1.48 (natrolite, at 589 nm, single value).", "Measured: size of the birefringence 0.013 (natrolite, at 589 nm).", "Measured: size of the birefringence 0.012 (natrolite, at 589 nm, gamma minus alpha)."], "structure": {"cell": {"a": 18.266, "b": 18.591, "c": 6.585}, "sites": [["Na", "16b", 0.0297, 0.2193, 0], ["Al", "16b", 0.0366, 0.4054, 0.2523], ["H", "16b", 0.051, 0.3562, 0.8309], ["H", "16b", 0.1026, 0.3118, 0.6875], ["Si", "8a", 0, 0, 0.3672], ["Si", "16b", 0.0975, 0.0382, 0.9944], ["O", "16b", 0.0225, 0.4308, 0.0002], ["O", "16b", 0.0449, 0.0978, 0.8914], ["O", "16b", 0.0559, 0.3108, 0.7567], ["O", "16b", 0.0702, 0.0226, 0.2277], ["O", "16b", 0.0687, 0.3167, 0.2577], ["O", "16b", 0.0984, 0.4641, 0.3672]], "relaxed_in": "r²SCAN", "starting_structure": "a measured one from the Crystallography Open Database"}, "ground_state": {"method": "r²SCAN", "program": "dft", "energy_above_hull_meV_per_atom": 0, "magnetic_order": "none"}, "notes_on_the_results": {"notes": ["The remaining notes are on the crystal's structure and ground state.", "Learned potentials relaxed some other structures of this formula and put them higher, and DFT didn't calculate them, so one may still be lower."]}, "run_times": {"this_property": ["HSE06 single point (46 atoms, 12 k-points): 27 s on 16 vCPUs (AMD EPYC).", "HSE06 DFPT permittivity and Born charges with their ground state (46 atoms, 12 k-points, further k-points of its own for the field's response): 2.5 min on 32 vCPUs (Intel Xeon).", "Together these used 87 vCPU-minutes."]}}